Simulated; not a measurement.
{"formula": "Ba4SrSn5O15", "space_group": "P4/mmm", "property": "Seebeck coefficient against doping and temperature", "of": {"carriers": "holes"}, "method": {"name": "Boltzmann equation at a constant relaxation time, on HSE06's bands with spin–orbit coupling, as our own script fitted them to its levels and r²SCAN's", "program": "The DFT code and BoltzTraP2 26.3.1", "known_error": "In our only tests with gaps over 1 eV in r²SCAN, on three oxides and TiCoSb, whose gaps reach 2.2 eV, it fell short of all 14 measured coefficients, typically by a third. Our checks add no k-points between the lines that a note describes, so a value can occasionally be off by several times what they show, above all where many bands cross near an edge, as in a supercell."}, "notes": ["Each mass is that of one parabolic band with as many holes and the same conductivity or Seebeck coefficient.", "The values without an axis are for grains of all orientations side by side.", "While one sign of carrier conducts, the coefficient depends on how the relaxation time changes with energy, and not on its length. The second set of values has scattering in proportion to the density of states, which in doped crystals missed measurements by more, nearly always falling short, and sometimes had the wrong sign.", "Doping only moves the Fermi level in the static crystal's bands, which is crude at 10²¹ per cm³. Phonon drag and polarons are left out, and whether the crystal can be so doped or so heated isn't calculated.", "The remaining notes are on the crystal's structure and ground state.", "The gap of an oxide of Zn, Cd, In or tetravalent Sn in r²SCAN is often half the real one."], "caution": "Some of these results are doubtful; see the notes after them.", "structure": {"cell": {"a": 4.117, "c": 20.585}, "sites": [["Ba", "2g", 0, 0, 0.1979], ["Ba", "2g", 0, 0, 0.3994], ["Sr", "1a", 0, 0, 0], ["Sn", "1d", 0.5, 0.5, 0.5], ["Sn", "2h", 0.5, 0.5, 0.098], ["Sn", "2h", 0.5, 0.5, 0.2989], ["O", "1c", 0.5, 0.5, 0], ["O", "2e", 0, 0.5, 0.5], ["O", "2h", 0.5, 0.5, 0.1985], ["O", "2h", 0.5, 0.5, 0.3995], ["O", "4i", 0, 0.5, 0.0963], ["O", "4i", 0, 0.5, 0.2988]], "relaxed_in": "r²SCAN", "starting_structure": "a calculated one from the Materials Project"}, "values": {"net_doping_per_cm3": [1e+18, 1e+19, 1e+20, 1e+21], "seebeck_coefficient_microvolt_per_K": {"300 K": [659, 463, 279, 126], "600 K": [779, 581, 384, 200], "900 K": [837, 639, 441, 249]}, "seebeck_coefficient_with_scattering_by_density_of_states_microvolt_per_K": {"300 K": [528, 331, 144, 68], "600 K": [674, 476, 284, 134], "900 K": [753, 555, 359, 181]}, "seebeck_coefficient_by_axis_microvolt_per_K": {"a": {"300 K": [656, 459, 279, 134], "600 K": [779, 581, 385, 198], "900 K": [831, 633, 435, 241]}, "c": {"300 K": [689, 490, 285, 61], "600 K": [777, 578, 382, 211], "900 K": [885, 687, 490, 310]}}, "conductivity_over_relaxation_time_1e18_per_ohm_m_s": {"300 K": [0.012, 0.12, 1.1, 8.9], "600 K": [0.0089, 0.089, 0.88, 8.3], "900 K": [0.0082, 0.082, 0.81, 7.9]}, "conductivity_over_relaxation_time_by_axis_1e18_per_ohm_m_s": {"a": {"300 K": [0.016, 0.16, 1.4, 12], "600 K": [0.012, 0.12, 1.2, 11], "900 K": [0.011, 0.11, 1.1, 10]}, "c": {"300 K": [0.0036, 0.037, 0.38, 2.9], "600 K": [0.0027, 0.027, 0.26, 2.3], "900 K": [0.0027, 0.027, 0.27, 2.7]}}, "fermi_level_below_the_valence_band_top_eV": {"300 K": [-0.13, -0.07, 0.0, 0.08], "600 K": [-0.33, -0.21, -0.09, 0.05], "900 K": [-0.55, -0.37, -0.19, 0.0]}, "conductivity_mass_in_electron_masses": {"300 K": [2.4, 2.4, 2.6, 3.2], "600 K": [3.2, 3.2, 3.2, 3.4], "900 K": [3.5, 3.5, 3.5, 3.6]}, "seebeck_mass_in_electron_masses": {"300 K": [3.6, 3.7, 4.0, 4.8], "600 K": [4.6, 4.6, 4.6, 4.8], "900 K": [4.8, 4.8, 4.8, 4.8]}, "highest_power_factor_over_relaxation_time_1e10_W_per_m_K2_s": {"300 K": 14, "600 K": 33, "900 K": 49}, "doping_at_that_power_factor_per_cm3": {"300 K": 7e+20, "600 K": 1e+21, "900 K": 1e+21}, "seebeck_coefficient_at_that_power_factor_microvolt_per_K": {"300 K": 146, "600 K": 200, "900 K": 249}, "gap_of_these_bands_eV": 2.56}, "ground_state": {"method": "r²SCAN", "program": "dft", "energy_above_hull_meV_per_atom": 7, "magnetic_order": "none"}, "notes_on_the_results": {"notes": ["The bands are r²SCAN's, corrected by a fit to HSE06's own levels at 36 k-points. Near the edges the fit misses a point that is left out of it by about 7 meV, on average.", "The bands have a gap of 2.56 eV, against a gap of 1.63 eV in r²SCAN with spin–orbit coupling.", "The sums count the calculated bands' states within 1.2 eV of the band edges, with BoltzTraP2's limit on the Fermi function's argument (fd._FD_XMAX) set to 60. For the second set, our script finds the mean squared velocity at each energy in bins of 0.005 meV, on up to eight randomly shifted k-meshes.", "BoltzTraP2 interpolated the bands from 639 k-points that symmetry leaves distinct, and misses further points near the edges by about 1 meV. The crystal's lattice planes lie up to 20.6 Å apart, so each k-point near a band edge was put on a line of 16 across the zone, at right angles to those planes. As a check, the sums were repeated with lines of half as many, and with a Fourier series that is smoother from one line to the next, each time with other random shifts. That changes the given tables of Seebeck coefficients and conductivities by 4% or less, with a coefficient's size taken as at least 86 μV/K and at most 500.", "The highest power factor is sought among the dopings of 10¹⁷ to 10²¹ per cm³ that give the coefficient the carriers' own sign, and leave the Fermi level within 0.5 eV of the gap. At 600 and 900 K it is still rising at one of those limits."]}, "run_times": {"this_property": ["r²SCAN+SOC single point with band energies, 7 runs (25 atoms, 32 k-points): from 16 s (bands at 7 k-points) to 66 s (bands at 25 k-points) on 16 vCPUs, summing to 4.2 min.", "Gaussian-process model of a hybrid's correction to the bands, 3 runs: 1 to 2 s each on 4 vCPUs (AMD EPYC), summing to 5 s.", "HSE06+SOC single point with band energies, 5 runs (25 atoms, 16 k-points, bands at 6 k-points, light settings): 68 s to 3.1 min each on 32 vCPUs (Intel Xeon), summing to 10 min.", "r²SCAN+SOC single point with band energies, 7 runs (25 atoms, 32 k-points): from 2.1 min to 11 min (both of those: bands at 76 k-points) on 16 vCPUs (Intel Xeon), summing to 29 min.", "BoltzTraP2, band interpolation and Boltzmann transport, 3 runs (25 atoms, 24 bands): from 18 s (355 irreducible k-points) to 57 s (639 irreducible k-points) on 4 vCPUs (AMD EPYC), summing to 2.0 min.", "Together these used 14 vCPU-hours."]}}